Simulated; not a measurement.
{"formula": "P2Se", "space_group": "P2_1/m", "property": "lattice thermal conductivity", "of": {"temperature_K": 300}, "method": {"name": "the phonons' Boltzmann equation with three-phonon, four-phonon and isotope scattering, and wave-like tunnelling between branches, on forces from r²SCAN+rVV10", "program": "The DFT code, phono3py 4.13 and FourPhonon 1.3, with our own scripts for the force constants", "known_error": "In our test of r²SCAN+rVV10 near 300 K on 14 crystals of layers or chains, and none of molecules, it was typically a factor of 1.4 from the measured value, and mostly too high."}, "notes": ["The conductivity is a mean over directions, for the perfect lattice as it is at 0 K, whether or not that survives to this temperature.", "The force constants were fitted to the forces in 244 randomly displaced supercells, with Born charges found by perturbation theory with r²SCAN.", "Across weak bonds the value is the least sure: in three layered crystals, other random supercells moved it by 11 to 24%, and the ratio of the best direction to the worst by up to 37%.", "The strongest bonds set the cubic forces' share, which says little of a loosely held atom.", "The carriers' medians are weighted by the heat that each mode carries, and that of the free path needn't be the product of the other two. These medians follow whichever modes still carry the heat, so more scattering can raise them.", "The carriers' speed along a direction is only its part that way, and the figures that name no direction are of the mean.", "Branches are counted from the lowest at each wavevector.", "The phonons' mesh has 1,881 wavevectors, and a listed mode's share of the heat is that of all its equivalent wavevectors together. The modes nearest Γ also stand for the longer waves that the mesh misses, so their shares, and those of the lowest frequencies, depend on the mesh.", "Tunnelling between branches is in the conductivity, and is left out of the shares of the heat and of the medians.", "The grains' walls are taken to scatter every phonon. The values by axis within one grain include tunnelling.", "An element's sites are numbered in the order in which the structure lists them.", "Wavevectors q are in the reciprocal axes of the conventional cell."], "caution": "The crystal's structure or ground state is in some doubt; see the notes after the results.", "values": {"conductivity_W_per_m_K": 9.3, "conductivity_by_axis_W_per_m_K": {"a": 4.8, "b": 22, "c": 1.8}, "principal_conductivities_W_per_m_K": [1.4, 4.8, 22], "isotopically_pure_conductivity_W_per_m_K": 9.7, "conductivity_in_100_nm_grains_W_per_m_K": 6.0, "conductivity_by_axis_within_one_100_nm_grain_W_per_m_K": {"a": 3.0, "b": 14, "c": 0.9}, "frequency_below_which_heat_is_carried_in_100_nm_grains_cm-1": {"50%": 96, "90%": 216}, "percent_of_heat_by_the_lowest_three_branches_in_100_nm_grains": 53, "lattice_thermal_diffusivity_mm2_per_s": 5.4, "isochoric_heat_capacity_MJ_per_m3_K": 1.72, "heat_carriers": {"median_free_path_nm": 42, "median_speed_km_per_s": 2.5, "median_lifetime_ps": 14, "percent_of_heat_capacity_that_carries_half_the_heat": 2.7}, "heat_carriers_along_the_best_direction": {"median_speed_km_per_s": 2.5, "median_lifetime_ps": 12, "percent_of_heat_capacity_that_carries_half_the_heat": 2.5}, "heat_carriers_along_the_worst_direction": {"median_speed_km_per_s": 1.3, "median_lifetime_ps": 59, "percent_of_heat_capacity_that_carries_half_the_heat": 0.14}, "frequency_below_which_heat_is_carried_cm-1": {"50%": 62, "90%": 191}, "percent_of_heat_by_frequency_cm-1": {"0 to 50": 40, "50 to 100": 25, "100 to 150": 19, "150 to 200": 6, "200 to 250": 3, "250 to 300": 2, "over 300": 4}, "percent_of_heat_by_branch": {"1": 18, "2": 18, "3": 30, "4": 9, "5": 3, "6": 5, "7 to 18": 17}, "modes_that_carry_the_most_heat": [{"branch": 3, "at": "q = (0, 1/19, 1/9)", "equivalent_wavevectors": 4, "frequency_cm-1": 38, "speed_km_per_s": 6.0, "lifetime_ps": 66, "percent_of_heat": 2.9}, {"branch": 3, "at": "q = (0, 1/19, 0)", "equivalent_wavevectors": 2, "frequency_cm-1": 35, "speed_km_per_s": 6.5, "lifetime_ps": 66, "percent_of_heat": 2.0}, {"branch": 3, "at": "q = (1/11, 1/19, 0)", "equivalent_wavevectors": 4, "frequency_cm-1": 43, "speed_km_per_s": 5.6, "lifetime_ps": 36, "percent_of_heat": 1.5}, {"branch": 3, "at": "q = (1/11, 1/19, −1/9)", "equivalent_wavevectors": 4, "frequency_cm-1": 44, "speed_km_per_s": 5.4, "lifetime_ps": 35, "percent_of_heat": 1.3}, {"branch": 1, "at": "q = (0, 1/19, 0)", "equivalent_wavevectors": 2, "frequency_cm-1": 16, "speed_km_per_s": 3.0, "lifetime_ps": 180, "percent_of_heat": 1.1}, {"branch": 2, "at": "q = (0, 1/19, 0)", "equivalent_wavevectors": 2, "frequency_cm-1": 18, "speed_km_per_s": 3.4, "lifetime_ps": 140, "percent_of_heat": 1.1}, {"branch": 2, "at": "q = (0, 1/19, 1/9)", "equivalent_wavevectors": 4, "frequency_cm-1": 20, "speed_km_per_s": 3.0, "lifetime_ps": 99, "percent_of_heat": 1.1}, {"branch": 3, "at": "q = (0, 1/19, 2/9)", "equivalent_wavevectors": 4, "frequency_cm-1": 45, "speed_km_per_s": 5.1, "lifetime_ps": 38, "percent_of_heat": 1.0}], "heat_capacity_weighted_anharmonic_linewidth_percent_of_frequency": 0.82, "cubic_forces_at_classical_thermal_displacements_percent_of_harmonic": 16, "four_phonon_percent_of_heat_carrying_phonons_scattering": 8, "tunnelling_percent_of_conductivity": 1}, "structure": {"cell": {"a": 5.281, "b": 3.391, "c": 7.474, "beta": 107.5}, "sites": [["P", "2e", -0.1186, 0.25, 0.367], ["P", "2e", 0.4683, 0.25, 0.3952], ["Se", "2e", 0.189, 0.25, 0.8541]], "relaxed_in": "r²SCAN+rVV10", "starting_structure": "a calculated one from the Alexandria database"}, "ground_state": {"method": "r²SCAN+rVV10", "program": "dft", "energy_above_hull_meV_per_atom": 38, "magnetic_order": "none"}, "notes_on_the_results": {"notes": ["The direction of the lowest principal value lies 3° from the normal to a and b.", "The conductivity would be 11% higher without four-phonon scattering, and 7% lower in the relaxation-time approximation.", "Our own correction for the longest sound waves, which phono3py's mesh samples poorly, gives 8% of the conductivity.", "By the fitted force constants, the lowest optical mode at Γ is 79 cm⁻¹, moving the atoms mostly along a, with 96% of its kinetic energy on Se; and the lowest mode of the waves that double the cell, at q = (0, 0, 1/2), is 31 cm⁻¹, moving the atoms mostly along a, with 53% of its kinetic energy on Se and 47% on P (24% on P2 and 23% on P1). Under 40 cm⁻¹ the fit can be off by tens of cm⁻¹, and can hide a weak instability. A mode can be low because its atoms are heavy, so these shares needn't show which atom is held most loosely.", "A separate calculation of its harmonic spectrum, by frozen waves, found no imaginary mode at its own wavevectors.", "The remaining notes are on the crystal's structure and ground state.", "The crystal's relaxation moved far from the starting structure.", "In r²SCAN+rVV10, a gap as narrow as this crystal's is often half the real one, or less."]}, "run_times": {"this_property": ["Drawing of randomly displaced supercells: 1 s on 4 vCPUs (Intel Xeon).", "r²SCAN+rVV10 single point, 248 runs: from 5 s (18 atoms, 48 k-points) to 35 s (30 atoms, 48 k-points) on 16 vCPUs, summing to 51 min.", "r²SCAN DFPT permittivity and Born charges with their ground state (6 atoms, 288 k-points, 1,152-point k-mesh for the density and further k-points of its own for the field's response): 85 s on 16 vCPUs (Intel Xeon).", "phono3py and FourPhonon, phonon Boltzmann transport with three-phonon scattering and randomly sampled four-phonon processes, after a fit of force constants to given forces (6 atoms, 1,881 three-phonon q-points): 4.5 min on 16 vCPUs (Intel Xeon).", "Together these used 15 vCPU-hours."]}}